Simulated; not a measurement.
{"property": "core-level binding energies and their shifts (XPS)", "surface": "bare NiSi(010), in the setting Pnma, whose b is the shortest axis", "species": "Ta(NtBu)(NEt2)3 ((tert-butylimido)tris(diethylamido)tantalum), adsorbed whole. 1 of its N is bonded to 1 Si of the surface; 1 of its N is bonded to 1 Ni of the surface.", "structure_from": "r²SCAN+rVV10 in our DFT code relaxed it, after a search with a learned potential. It's the lowest structure found in which the adsorbate stays whole, and its reactions, which may lead lower, weren't searched for. In that functional it lies at -2.27 eV from the clean slab and the free adsorbate.", "series": ["Core levels after adsorption of compounds of Ta on bare NiSi(010), in the setting Pnma, whose b is the shortest axis, changing the ligands"], "slab": "The slab was cut from the bulk crystal, with 5 atomic layers. The lowest 2 are held at the bulk's places. Its pattern was then repeated in a wider cell. Here its cell has 80 Ni, 80 Si, Ta, 16 C, 4 N and 39 H in all, on 2.26 nm², which makes 0.44 of the added species per nm². This five-layer slab takes a (1×2) distortion of up to 0.5 Å, which is calculated and not a measured one, and an adsorbate can change it. The clean face is metastable, as a rearranged form of a slab of 80 atoms lies about 0.1 eV lower in r²SCAN+rVV10.", "definition": "A binding energy is the energy that takes one electron out of that atom's core shell, with the other electrons relaxed and the nuclei held, as in the main line of an X-ray photoelectron spectrum (XPS). It counts from the Fermi level. For a shift from a gas, the clean face's work function is added. A shift is this line less the other, so that a positive one is a higher binding energy. Its initial-state part is the change in the depth of the shell's Kohn–Sham level without a hole, and its final-state part is the rest, which is negative where the hole is better screened. Satellites, multiplets and vibrations are left out.", "method": "Plane-wave PAW DFT in VASP 6.6.1, in r²SCAN, RPBE and PBEsol, all on that one structure, with a cutoff of 450 eV, real-space projectors, Gaussian smearing of 0.15 eV, a shifted 2×2 mesh, and the Coulomb kernel cut off across the vacuum. The PAW files are Ni, Si_GW, Ta_pv, C, N_GW and H. Each energy is the difference of two self-consistent total energies, with and without the hole (ΔSCF). The hole is spherical and has no spin, and the rest of the core is frozen. The runs have no spin. The electron goes to the Fermi level. Our own classical correction, for a charge and its mirror image with the calculated dipole, takes out the repulsion of the hole's periodic images. Charges are Bader's, from critic2, and count the hole's own. They're only a rough guide to a shift, since a hole makes its atom's basin swell, and the border between two atoms of one element moves easily. So a species' gain of Bader electrons overstates what the hole draws from the slab, most of all where its atom is bonded to the surface. A bond here is a distance within about 0.4 Å of the sum of two covalent radii.", "scale": "The calculation gives only differences, so each functional is made to match one measured line of each element, which no shift depends on: Ta 4f7/2 at 21.6 eV from the Fermi level in tantalum (as given by the X-Ray Data Booklet); N 1s at 405.52 eV in NH3 gas (as given by Jana and Herbert, 2023); C 1s at 290.84 eV in CH4 gas (as given by Wang and Chong, 2025); Ni 2p3/2 at 852.8 eV from the Fermi level in NiAl (as given by Hsu et al., 1988); Si 2p3/2 at 107.1 eV in SiH4 gas (our estimate from the 107.3 eV that Ozaki et al., 2016 give for Si 2p, which we take for the doublet's centre).", "known_errors": "Our lab check was on faces of metals, clean and with atoms or small molecules. r²SCAN missed 19 measured shifts of the substrate's own top atoms by 0.07 eV on average, or 20% of their mean size (RPBE by 0.06 eV and PBEsol by 0.06 eV), and by 0.1 at most, and had the right sign in 15 of the 15 of 0.2 eV or more. It missed 34 binding energies by 0.20 eV on average, or 0.05% (RPBE by 0.26 eV and PBEsol by 0.27 eV), and by 0.7 at most. In a change of those from one species or surface to another it missed by 0.29 eV, or 23% of the changes' mean size. That met our own marks. It had no case like this one, with such a species on this sort of substrate, so these values' errors may be larger. A transition metal's own line in a compound is less sure: r²SCAN missed 6 measured shifts of Ti, Cr, Fe and Co between gases by 0.45 eV on average, or 18% (HSE06 by 0.30 eV). The scale of Ta and Ni is set in a metallic crystal, and carries over to other materials less well. On such scales r²SCAN's binding energies of gases were off from measurements by -0.1 to +0.1 eV for Sn, -1.2 to -0.3 eV for Ti, -1.1 to -0.3 eV for Cr, +0.3 to +0.4 eV for Fe and +0.2 to +0.9 eV for Co (at most 0.3%), and no other element was tested. A distance between such a line and another element's has that error too, and shifts between like compounds should be surer. On the molecules by which we chose the PAW files, r²SCAN's shifts differed on average from those of all-electron PySCF, whose whole core relaxes, by 0.19 eV for Ta (6%; 3 molecules; 0.07 eV in the final-state part alone), 0.04 eV for N (1%; 8 molecules; 0.02 eV in the final-state part alone), 0.05 eV for C (1%; 10 molecules; 0.03 eV in the final-state part alone), 0.08 eV for Ni (8%; 3 molecules; 0.23 eV in the final-state part alone) and 0.18 eV for Si (7%; 6 molecules; 0.11 eV in the final-state part alone). In tests on Al, Cu or Ru, a line moved by 0.02 eV on average and 0.07 at most with the holes twice as far apart, at the same coverage (6 holes, in PBEsol); by 0.01 eV on average and 0.02 at most with a finer k-mesh (6 holes, in PBEsol); by 0.04 eV on average and 0.14 at most with a cutoff of 600 eV and exact projectors (6 holes, in r²SCAN). At the top of a tall species the holes' distance moved one by 0.11 eV. No thicker slab of a metal was tested. No shift of a surface species from a free molecule was checked against measurements, and such a one also has the error of the face's vacuum level. The lines are for this coverage, and include the field of the species in the other cells. In three PBEsol tests outside metals, a quarter of the coverage moved a line by 0.14 to 0.37 eV, or 14 to 27% of the species' change to the vacuum level. A line also depends on its structure: bonds 0.02 Å shorter moved one molecule's Hf 4f by 0.22 eV.", "substrate": {"about": "Its own lines are of a hole in a supercell of 96 atoms of the bulk crystal, at the slab's calculated lattice. The scales' crystals have lattices of their own, so even a pure metal's line can differ a little from the one that sets its scale.", "binding_energy_eV": {"Ni 2p3/2": {"r²SCAN": 853.74, "RPBE": 853.68, "PBEsol": 853.66}, "Si 2p3/2": {"r²SCAN": 99.57, "RPBE": 99.68, "PBEsol": 99.77}}, "clean_face's_work_function_eV": {"r²SCAN": 4.72, "RPBE": 4.54, "PBEsol": 4.73}, "work_function_with_the_species_in_r²SCAN_eV": 3.58}, "lines": [{"line": "Ta 4f7/2", "atom": "Ta1", "which_is": "Ta in Ta(NtBu)(NEt2)3, bonded to 4 N", "atoms_like_it_with_itself": 1, "bond_lengths_ang": {"N": [1.77, 1.96, 2.08, 2.21]}, "height_over_the_clean_face's_outermost_heavy_atom_ang": 3.1, "binding_energy_eV": {"r²SCAN": 24.4, "RPBE": 24.16, "PBEsol": 24.04}, "shifts": [{"from": "free Ta(NtBu)(NEt2)3's Ta bonded to 4 N", "eV": {"r²SCAN": 0.29, "RPBE": 0.22, "PBEsol": 0.32}, "initial-state_part_in_r²SCAN_eV": 2.04, "final-state_part_in_r²SCAN_eV": -1.75}], "in_r²SCAN": {"bader_charge_without_and_with_the_hole_e": [2.29, 1.95], "species'_gain_of_bader_electrons_with_the_hole": 0.77, "correction_for_the_hole's_images_already_included_eV": -0.03}}, {"line": "N 1s", "atom": "N2", "which_is": "N in Ta(NtBu)(NEt2)3, bonded to 2 C and Ta, and to Si of the surface", "atoms_like_it_with_itself": 1, "bond_lengths_ang": {"C": [1.5, 1.5], "Ta": [2.21], "surface Si": [1.93]}, "height_over_the_clean_face's_outermost_heavy_atom_ang": 2.0, "binding_energy_eV": {"r²SCAN": 399.25, "RPBE": 399.26, "PBEsol": 399.39}, "shifts": [{"from": "free Ta(NtBu)(NEt2)3's N bonded to 2 C and Ta", "eV": {"r²SCAN": 1.15, "RPBE": 1.05, "PBEsol": 1.13}, "initial-state_part_in_r²SCAN_eV": 3.05, "final-state_part_in_r²SCAN_eV": -1.9}], "in_r²SCAN": {"bader_charge_without_and_with_the_hole_e": [-1.47, -1.3], "species'_gain_of_bader_electrons_with_the_hole": 0.45, "correction_for_the_hole's_images_already_included_eV": -0.01}}, {"line": "C 1s", "atom": "C3", "which_is": "C in Ta(NtBu)(NEt2)3, bonded to 2 H, N and C", "atoms_like_it_with_itself": 6, "bond_lengths_ang": {"H": [1.09, 1.1], "N": [1.46], "C": [1.52]}, "height_over_the_clean_face's_outermost_heavy_atom_ang": 4.9, "binding_energy_eV": {"r²SCAN": 286.28, "RPBE": 286.29, "PBEsol": 286.26}, "shifts": [{"from": "free Ta(NtBu)(NEt2)3's C bonded to 2 H, N and C (the mean of 6 such atoms, at 290.82 eV in r²SCAN, which lie from 290.63 to 291.03)", "eV": {"r²SCAN": 0.17, "RPBE": 0.09, "PBEsol": 0.15}, "initial-state_part_in_r²SCAN_eV": 1.37, "final-state_part_in_r²SCAN_eV": -1.2}], "in_r²SCAN": {"bader_charge_without_and_with_the_hole_e": [0.4, -0.73], "species'_gain_of_bader_electrons_with_the_hole": 0.4, "range_of_the_like_atoms'_initial-state_shifts_from_this_one_eV": [-0.16, 0.32], "correction_for_the_hole's_images_already_included_eV": -0.12}}, {"line": "N 1s", "atom": "N4", "which_is": "N in Ta(NtBu)(NEt2)3, bonded to 2 C and Ta, and to Ni of the surface", "atoms_like_it_with_itself": 1, "bond_lengths_ang": {"C": [1.48, 1.5], "Ta": [2.08], "surface Ni": [2.1]}, "height_over_the_clean_face's_outermost_heavy_atom_ang": 2.7, "binding_energy_eV": {"r²SCAN": 398.48, "RPBE": 398.53, "PBEsol": 398.67}, "shifts": [{"from": "free Ta(NtBu)(NEt2)3's N bonded to 2 C and Ta", "eV": {"r²SCAN": 0.38, "RPBE": 0.32, "PBEsol": 0.41}, "initial-state_part_in_r²SCAN_eV": 2.31, "final-state_part_in_r²SCAN_eV": -1.93}], "in_r²SCAN": {"bader_charge_without_and_with_the_hole_e": [-1.2, -1.16], "species'_gain_of_bader_electrons_with_the_hole": 0.52, "correction_for_the_hole's_images_already_included_eV": -0.02}}, {"line": "N 1s", "atom": "N5", "which_is": "N in Ta(NtBu)(NEt2)3, bonded to 2 C and Ta", "atoms_like_it_with_itself": 1, "bond_lengths_ang": {"C": [1.46, 1.47], "Ta": [1.96]}, "height_over_the_clean_face's_outermost_heavy_atom_ang": 3.6, "binding_energy_eV": {"r²SCAN": 398.59, "RPBE": 398.6, "PBEsol": 398.74}, "shifts": [{"from": "free Ta(NtBu)(NEt2)3's N bonded to 2 C and Ta", "eV": {"r²SCAN": 0.49, "RPBE": 0.4, "PBEsol": 0.49}, "initial-state_part_in_r²SCAN_eV": 1.99, "final-state_part_in_r²SCAN_eV": -1.5}], "in_r²SCAN": {"bader_charge_without_and_with_the_hole_e": [-1.24, -1.18], "species'_gain_of_bader_electrons_with_the_hole": 0.47, "correction_for_the_hole's_images_already_included_eV": -0.05}}, {"line": "N 1s", "atom": "N6", "which_is": "N in Ta(NtBu)(NEt2)3, bonded to C and Ta", "atoms_like_it_with_itself": 1, "bond_lengths_ang": {"C": [1.44], "Ta": [1.77]}, "height_over_the_clean_face's_outermost_heavy_atom_ang": 4.7, "doubt": "The hole draws much of an electron from the slab, although it lies over 4 Å above the surface. That state may be weak in a spectrum, whose main line would then lie higher.", "binding_energy_eV": {"r²SCAN": 397.19, "RPBE": 397.22, "PBEsol": 397.42}, "shifts": [{"from": "free Ta(NtBu)(NEt2)3's N bonded to C and Ta", "eV": {"r²SCAN": 0.35, "RPBE": 0.28, "PBEsol": 0.36}, "initial-state_part_in_r²SCAN_eV": 1.91, "final-state_part_in_r²SCAN_eV": -1.56}], "in_r²SCAN": {"bader_charge_without_and_with_the_hole_e": [-1.23, -1.14], "species'_gain_of_bader_electrons_with_the_hole": 0.59, "correction_for_the_hole's_images_already_included_eV": -0.05}}, {"line": "C 1s", "atom": "C7", "which_is": "C in Ta(NtBu)(NEt2)3, bonded to N and 3 C", "atoms_like_it_with_itself": 1, "bond_lengths_ang": {"N": [1.44], "C": [1.53, 1.53, 1.53]}, "height_over_the_clean_face's_outermost_heavy_atom_ang": 6.0, "doubt": "With a hole in every cell the work function is under 2 eV, so the species probably draws too many electrons. In one such test, putting the holes twice as far apart cut those by 30%, and the line by 0.11 eV. The hole draws much of an electron from the slab, although it lies over 4 Å above the surface. That state may be weak in a spectrum, whose main line would then lie higher.", "binding_energy_eV": {"r²SCAN": 286.61, "RPBE": 286.64, "PBEsol": 286.7}, "shifts": [{"from": "free Ta(NtBu)(NEt2)3's C bonded to N and 3 C", "eV": {"r²SCAN": 0.51, "RPBE": 0.44, "PBEsol": 0.49}, "initial-state_part_in_r²SCAN_eV": 1.64, "final-state_part_in_r²SCAN_eV": -1.13}], "in_r²SCAN": {"bader_charge_without_and_with_the_hole_e": [0.48, -0.64], "species'_gain_of_bader_electrons_with_the_hole": 0.48, "correction_for_the_hole's_images_already_included_eV": -0.2}}, {"line": "C 1s", "atom": "C8", "which_is": "C in Ta(NtBu)(NEt2)3, bonded to 3 H and C", "atoms_like_it_with_itself": 9, "bond_lengths_ang": {"H": [1.09, 1.09, 1.09], "C": [1.52]}, "height_over_the_clean_face's_outermost_heavy_atom_ang": 4.9, "binding_energy_eV": {"r²SCAN": 285.57, "RPBE": 285.64, "PBEsol": 285.57}, "shifts": [{"from": "free Ta(NtBu)(NEt2)3's C bonded to 3 H and C (the mean of 6 such atoms, at 290.05 eV in r²SCAN, which lie from 289.90 to 290.23)", "eV": {"r²SCAN": 0.24, "RPBE": 0.18, "PBEsol": 0.24}, "initial-state_part_in_r²SCAN_eV": 1.34, "final-state_part_in_r²SCAN_eV": -1.1}], "in_r²SCAN": {"bader_charge_without_and_with_the_hole_e": [-0.03, -1.11], "species'_gain_of_bader_electrons_with_the_hole": 0.37, "range_of_the_like_atoms'_initial-state_shifts_from_this_one_eV": [-0.28, 0.2], "correction_for_the_hole's_images_already_included_eV": -0.13}}, {"line": "Ni 2p3/2", "atom": "Ni9", "which_is": "surface Ni bonded to 4 Si, and to N of the species", "atoms_like_it_with_itself": 1, "bond_lengths_ang": {"Si": [2.28, 2.33, 2.37, 2.42], "species N": [2.1]}, "height_over_the_clean_face's_outermost_heavy_atom_ang": 0.7, "binding_energy_eV": {"r²SCAN": 853.05, "RPBE": 853.0, "PBEsol": 853.0}, "shifts": [{"from": "the substrate's own line", "eV": {"r²SCAN": -0.69, "RPBE": -0.67, "PBEsol": -0.66}, "initial-state_part_in_r²SCAN_eV": -0.62, "final-state_part_in_r²SCAN_eV": -0.07}], "in_r²SCAN": {"bader_charge_without_and_with_the_hole_e": [-0.35, -0.01], "correction_for_the_hole's_images_already_included_eV": 0.0}}, {"line": "Si 2p3/2", "atom": "Si10", "which_is": "surface Si bonded to 3 Ni, and to N of the species", "atoms_like_it_with_itself": 1, "bond_lengths_ang": {"Ni": [2.37, 2.43, 2.45], "species N": [1.93]}, "height_over_the_clean_face's_outermost_heavy_atom_ang": 0.3, "binding_energy_eV": {"r²SCAN": 100.0, "RPBE": 100.06, "PBEsol": 100.16}, "shifts": [{"from": "the substrate's own line", "eV": {"r²SCAN": 0.43, "RPBE": 0.39, "PBEsol": 0.4}, "initial-state_part_in_r²SCAN_eV": 0.41, "final-state_part_in_r²SCAN_eV": 0.02}], "in_r²SCAN": {"bader_charge_without_and_with_the_hole_e": [0.66, 0.03], "correction_for_the_hole's_images_already_included_eV": 0.0}}], "agreement_of_the_functionals": {"shifts_whose_sign_they_agree_on": 9, "shifts_whose_sign_they_disagree_on": 0, "other_shifts_within_0.1_eV_of_zero_in_one_or_more": 1, "their_mean_span": "0.08 eV, or 16% of the shifts' mean size"}, "clean_face's_top_atoms'_binding_energies_in_r²SCAN_eV": ["Si bonded to 4 Ni and Si, 0.0 Å deep: 98.99", "Ni bonded to 4 Si, 0.0 Å deep: 852.90", "Si bonded to 5 Ni, 0.0 Å deep: 99.49", "Ni bonded to 5 Si, 0.1 Å deep: 852.82", "Ni bonded to 6 Si, 1.4 Å deep: 853.49", "Si bonded to 6 Ni and Si, 1.7 Å deep: 99.35", "Ni bonded to 6 Si, 2.0 Å deep: 853.55"], "structure": {"about": "In Å, with z along the outward normal. The atoms with lines are numbered, and the rest of the species and the slab's nearest atoms follow.", "cell_ang": [[15.057, 0.0, 0.0], [-1.294, 15.001, 0.0], [0.0, 0.0, 25.0]], "atoms": ["Ta1 0.00 0.00 0.00", "N2 -1.91 -0.28 -1.07", "C3 0.07 2.50 1.85", "N4 1.82 -0.93 -0.41", "N5 0.26 1.87 0.54", "N6 -0.43 -0.70 1.57", "C7 -0.68 -1.24 2.89", "C8 -0.82 3.73 1.82", "Ni9 1.23 -0.88 -2.43", "Si10 -1.08 -0.55 -2.79", "C -1.92 -0.57 3.49", "C 0.54 -0.93 3.77", "C -0.90 -2.75 2.85", "H -1.79 0.51 3.57", "H -2.12 -0.97 4.48", "H -2.79 -0.76 2.86", "H 0.36 -1.28 4.79", "H 0.74 0.14 3.80", "H 1.43 -1.43 3.39", "H -0.07 -3.26 2.36", "H -1.82 -2.99 2.31", "H -0.99 -3.14 3.86", "C 0.74 2.79 -0.50", "C 2.01 3.54 -0.14", "H -1.79 3.51 1.37", "H -0.38 4.56 1.26", "H -0.99 4.08 2.83", "H -0.36 1.75 2.51", "H 1.05 2.77 2.27", "H -0.05 3.50 -0.75", "H 0.91 2.20 -1.41", "H 1.86 4.20 0.72", "H 2.31 4.17 -0.98", "H 2.83 2.86 0.09", "C 3.30 -2.95 0.15", "C 1.93 -2.30 0.19", "C 3.01 -0.10 -0.12", "C 3.23 0.21 1.36", "H 3.19 -3.99 0.49", "H 4.02 -2.46 0.80", "H 3.72 -2.99 -0.86", "H 1.61 -2.23 1.24", "H 1.21 -2.93 -0.32", "H 3.89 -0.59 -0.53", "H 2.91 0.83 -0.69", "H 3.37 -0.69 1.95", "H 4.12 0.83 1.46", "H 2.38 0.76 1.78", "C -2.17 -2.75 -0.41", "C -2.78 -1.37 -0.53", "C -2.64 1.01 -0.94", "C -3.27 1.33 0.40", "H -2.86 -3.40 0.12", "H -1.22 -2.74 0.13", "H -1.97 -3.20 -1.39", "H -3.08 -1.05 0.47", "H -3.69 -1.42 -1.14", "H -1.94 1.81 -1.21", "H -3.43 1.03 -1.72", "H -3.60 2.37 0.37", "H -4.16 0.73 0.60", "H -2.58 1.22 1.23", "Ni -2.58 -4.10 -3.16", "Ni -5.05 1.58 -3.07", "Si 3.28 -1.50 -3.21", "Si 0.96 0.75 -4.07", "Si 0.96 -1.73 -4.68", "Ni -0.29 -2.81 -3.19", "Ni -1.20 1.27 -4.42", "Si -1.72 3.18 -3.23", "Ni 4.34 -3.63 -3.25", "Ni 3.12 0.84 -3.27", "Si -5.15 -0.65 -3.16", "Si -2.17 -2.29 -4.44", "Si 2.16 2.87 -3.66", "Ni -3.26 -0.22 -4.46", "Si -3.43 2.06 -4.55", "Si 2.00 -3.87 -3.16", "Si -0.45 -5.12 -3.18", "Ni 4.28 3.36 -3.16", "Si 5.48 -0.15 -3.17", "Ni -3.92 3.95 -3.20", "Ni -1.60 5.37 -3.10", "Si 1.77 6.84 -3.07", "Ni 0.16 3.54 -4.54", "Si -4.77 -4.42 -3.11"]}, "run_times": ["the ground state of a slab in VASP, in PBEsol and then RPBE and then r²SCAN (220 atoms): 3,706 s on 32 vCPUs (Intel Xeon).", "a core hole of a slab in VASP, in PBEsol and then RPBE and then r²SCAN, 10 runs (220 atoms): 2,096 to 4,366 s each on 32 vCPUs (AMD EPYC, Intel Xeon)."]}